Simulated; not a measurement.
{"formula": "Bi6SiTe10", "space_group": "R-3m", "property": "phonon spectrum", "method": {"name": "harmonic phonons by finite displacements in r²SCAN+rVV10", "program": "Our DFT code for the forces and phonopy 4.13 for the dynamical matrices, with our own scripts for the force constants, their interpolation and the sums", "known_error": "In our tests of r²SCAN, 11 of 136 crystals with a measured structure had an imaginary mode, and in 7 crystals whose lowest mode was at 20i to 73i cm⁻¹, VASP's lay within 9 cm⁻¹ of it. Those tests had phonopy's usual interpolation, and not this one, which hasn't been tested against measurement. It's least sure for the softest sound waves, which it can make too stiff or too soft, above all in layers, chains or molecules."}, "notes": ["The force constants are from frozen waves at 4 distinct wavevectors, on a superlattice that is at least 8 Å across.", "The LO–TO splitting is from Born charges and ε∞ found by perturbation theory in our DFT code with r²SCAN.", "The optical frequencies at Γ are without the shift of the longitudinal modes.", "The zone's boundary is listed only where a wave doubles the cell.", "A negative frequency is an imaginary one.", "Wavevectors q are in the reciprocal axes of the conventional cell.", "The vibrations are calculated without spin–orbit coupling, which can shift them with such heavy atoms.", "The remaining notes are on the crystal's structure and ground state.", "Without spin–orbit coupling, the gap in r²SCAN+rVV10 of a compound of Pb, Bi or Po can be far wider than the real one, as it is in PbTe and Bi₂Te₃.", "With spin–orbit coupling a gap in r²SCAN+rVV10 is usually too narrow, so it needn't be nearer the real one than the gap without."], "caution": "Some of these results are doubtful; see the notes after them.", "structure": {"cell": {"a": 4.353, "c": 104.715}, "sites": [["Bi", "6c", 0, 0, 0.2368], ["Bi", "6c", 0, 0, 0.2984], ["Bi", "6c", 0, 0, 0.4692], ["Si", "3a", 0, 0, 0], ["Te", "6c", 0, 0, 0.0515], ["Te", "6c", 0, 0, 0.1162], ["Te", "6c", 0, 0, 0.181], ["Te", "6c", 0, 0, 0.3482], ["Te", "6c", 0, 0, 0.4133]], "relaxed_in": "r²SCAN+rVV10", "starting_structure": "a guess, made by putting other elements into another crystal's structure, and relaxing or resizing it with learned potentials"}, "values": {"has_imaginary_modes": true, "most_imaginary_frequency_cm-1": -37, "most_imaginary_at": "q = (1/2, 0, 1/2)", "highest_frequency_cm-1": 223, "optical_frequencies_at_gamma_cm-1": [-29, -29, 13, 13, 17, 17, 18, 19, 28, 28, 37, 37, 38, 38, 44, 57, 61, 69, 69, 72, 72, 76, 76, 88, 98, 98, 103, 103, 104, 104, 106, 106, 108, 108, 110, 110, 114, 116, 118, 119, 119, 137, 145, 147, 148, 148, 149, 221], "highest_longitudinal_frequency_at_gamma_cm-1": 223, "frequencies_at_zone_boundary_cm-1": {"q = (1/2, 0, 1/2)": [-37, 17, 31, 32, 37, 38, 43, 44, 45, 49, 52, 52, 52, 52, 56, 57, 61, 65, 70, 71, 79, 80, 85, 86, 86, 88, 89, 91, 98, 100, 101, 102, 102, 103, 103, 103, 104, 106, 108, 109, 110, 111, 111, 113, 116, 121, 122, 126, 134, 134, 195], "q = (0, 1/2, 1)": [-37, 17, 31, 32, 37, 38, 43, 44, 45, 50, 51, 51, 52, 52, 56, 57, 61, 65, 71, 71, 78, 81, 85, 86, 86, 88, 89, 91, 98, 101, 101, 101, 101, 103, 103, 104, 104, 106, 108, 109, 110, 111, 111, 113, 116, 121, 123, 126, 134, 134, 195], "q = (0, 0, 3/2)": [-29, -29, 8, 8, 8, 8, 10, 10, 18, 18, 22, 28, 28, 37, 37, 38, 38, 43, 58, 60, 69, 69, 71, 71, 77, 77, 91, 98, 98, 103, 103, 104, 104, 105, 105, 108, 108, 110, 110, 116, 118, 118, 119, 119, 144, 147, 147, 148, 148, 149, 223]}, "dispersion_cm-1": {"(ζ, 0, 0)": {"ζ = 0": [-29, 0, 0, 0, 12, 13, 13, 17, 18, 19, 28, 28, 37, 37, 38, 38, 44, 56, 57, 61, 69, 71, 72, 76, 76, 88, 98, 98, 102, 103, 104, 104, 106, 106, 108, 108, 110, 110, 114, 116, 116, 118, 119, 137, 143, 145, 147, 148, 148, 149, 221], "ζ = 1/2*": [-37, 17, 31, 32, 37, 38, 43, 44, 45, 50, 51, 51, 52, 52, 57, 57, 61, 65, 70, 71, 79, 81, 85, 86, 86, 88, 89, 91, 98, 100, 101, 101, 102, 103, 103, 103, 104, 106, 108, 109, 110, 111, 111, 113, 116, 121, 123, 126, 134, 134, 195], "ζ = 3/4*": [31, 33, 35, 37, 38, 39, 39, 40, 43, 43, 44, 45, 54, 57, 59, 60, 60, 65, 65, 72, 77, 84, 85, 86, 88, 93, 95, 96, 97, 98, 98, 99, 100, 101, 101, 102, 103, 111, 113, 114, 116, 116, 118, 129, 130, 132, 133, 136, 137, 167, 205], "ζ = 3/2": [-37, 17, 31, 32, 37, 38, 43, 44, 45, 49, 52, 52, 52, 52, 56, 57, 61, 65, 70, 71, 79, 80, 85, 86, 86, 88, 89, 91, 98, 100, 101, 102, 102, 103, 103, 103, 104, 106, 108, 109, 110, 111, 111, 113, 116, 121, 122, 126, 134, 134, 195]}, "(ζ, ζ, 0)": {"ζ = 0": [-29, 0, 0, 0, 12, 13, 13, 17, 18, 19, 28, 28, 37, 37, 38, 38, 44, 56, 57, 61, 69, 71, 72, 76, 76, 88, 98, 98, 102, 103, 104, 104, 106, 106, 108, 108, 110, 110, 114, 116, 116, 118, 119, 137, 143, 145, 147, 148, 148, 149, 221], "ζ = 1/3*": [41, 41, 42, 44, 44, 44, 48, 48, 52, 52, 52, 52, 65, 65, 66, 66, 76, 76, 79, 79, 80, 86, 92, 92, 92, 92, 93, 93, 94, 94, 98, 98, 101, 101, 101, 102, 102, 104, 105, 105, 106, 106, 106, 117, 118, 118, 119, 119, 120, 132, 132], "ζ = 1/2": [-37, 17, 31, 32, 37, 38, 43, 44, 45, 49, 52, 52, 52, 52, 56, 57, 61, 65, 70, 71, 79, 80, 85, 86, 86, 88, 89, 91, 98, 100, 101, 102, 102, 103, 103, 103, 104, 106, 108, 109, 110, 111, 111, 113, 116, 121, 122, 126, 134, 134, 195]}, "(0, 0, ζ)": {"ζ = 0": [-29, -29, 0, 0, 0, 13, 13, 17, 17, 18, 19, 28, 28, 37, 37, 38, 38, 44, 57, 61, 69, 69, 72, 72, 76, 76, 91, 98, 98, 103, 103, 104, 104, 106, 106, 108, 108, 110, 110, 116, 118, 118, 119, 119, 144, 147, 147, 148, 148, 149, 223], "ζ = 3/4*": [-29, -29, 4, 4, 5, 11, 11, 15, 17, 17, 21, 28, 28, 37, 37, 38, 38, 43, 58, 60, 69, 69, 72, 72, 77, 77, 91, 98, 98, 103, 103, 104, 104, 105, 105, 108, 108, 110, 110, 116, 118, 118, 119, 119, 144, 147, 147, 148, 148, 149, 223], "ζ = 3/2": [-29, -29, 8, 8, 8, 8, 10, 10, 18, 18, 22, 28, 28, 37, 37, 38, 38, 43, 58, 60, 69, 69, 71, 71, 77, 77, 91, 98, 98, 103, 103, 104, 104, 105, 105, 108, 108, 110, 110, 116, 118, 118, 119, 119, 144, 147, 147, 148, 148, 149, 223]}}, "density_of_states": {"bin_width_cm-1": 20, "percent_of_modes": [1, 10, 19, 11, 22, 24, 10, 1, 1, 1, 1, 0], "percent_imaginary": 0.4}, "mean_frequency_cm-1": null, "zero_point_energy_meV_per_atom": null, "vibrational_entropy_J_per_K_mol_atoms": null, "isochoric_heat_capacity_J_per_K_mol_atoms": null}, "ground_state": {"method": "r²SCAN+rVV10", "program": "our DFT code", "energy_above_hull_meV_per_atom": 53, "magnetic_order": "none"}, "notes_on_the_results": {"notes": ["For the interpolation, each force constant, apart from the dipoles' part, which is summed by Ewald's method, is shared among its pair's periodic images, with weights that fall as the seventh power of their distance, and the shares are then adjusted to meet Born and Huang's conditions of rotational invariance and zero stress. That leaves the modes at the superlattice's own wavevectors as they were calculated.", "There are imaginary modes at 4 of the 4 wavevectors that were calculated. The lowest calculated mode is 37i cm⁻¹ at q = (1/2, 0, 1/2). It has 51% of its kinetic energy on Si, 38% on Bi and 11% on Te, and moves the atoms mostly perpendicular to c. Si moves furthest. So the crystal would distort at 0 K, unless zero-point motion prevents it. Heat can make such a structure stable, which harmonic phonons can't show.", "The sums over the modes don't count as values, since they need every mode to be real. With every imaginary mode, which is 0.4% of all, taken as a real one of the same size, the sums over the zone give a mean frequency of 85 cm⁻¹, a zero-point energy of 15.9 meV per atom, and at 298 K an entropy of 49.8 and a heat capacity of 24.5 J/(K·mol of atoms).", "The dispersion's lines are in the reciprocal axes of the conventional cell, and run from Γ up to the wave that doubles the primitive cell. A point with * is interpolated, which is least sure for the lowest branches, and can make a real mode imaginary, or an imaginary one real. At ζ = 0 the longitudinal modes have their shift for that direction. On a superlattice under 10 Å across, a low mode with * can be off by half or more, as one was in our test of HfVGe."]}, "run_times": {"this_property": ["Our DFT code, r²SCAN+rVV10 single point, 64 runs: from 18 s (17 atoms, 200 k-points) to 6.1 min (34 atoms, 100 k-points) on 16 vCPUs (AMD EPYC), summing to 3.2 h.", "Our DFT code, r²SCAN DFPT permittivity and Born charges with their ground state (17 atoms, 100 k-points, 675-point k-mesh for the density and further k-points of its own for the field's response): 6.1 min on 16 vCPUs (AMD EPYC).", "phonopy, phonon spectrum and thermal properties from given force constants (17 atoms): 5 s on 4 vCPUs (Intel Xeon).", "phonopy, phonon spectrum and thermal properties from given force constants (17 atoms): 52 s on 1 vCPU (Intel Xeon).", "phonopy, phonon density of states from given force constants (17 atoms): 14 s on 1 vCPU (Intel Xeon).", "phonopy, phonon dispersion from given force constants (17 atoms): 1 s on 1 vCPU (Intel Xeon).", "Together these used 53 vCPU-hours."]}}